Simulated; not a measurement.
{"formula": "Li2PbGeO4", "space_group": "Pmn2_1", "property": "refractive index and optical absorption", "method": {"name": "r²SCAN with spin–orbit coupling, by independent particles, with the shift that would give HSE06's gap without the coupling, and without excitons, local fields or phonons", "program": "dft", "known_error": "In our tests it missed 15 measured gaps of compounds of Tl, Pb or Bi by 0.4 eV on average, mostly too low, and eight refractive indices were 4% too high."}, "notes": ["Each transition is smeared by 0.1 eV, which limits how well an onset is placed.", "The remaining notes are on the crystal's structure and ground state.", "The gap in r²SCAN is typically 20 to 30% too narrow, by our tests.", "With spin–orbit coupling a gap in r²SCAN is usually too narrow, so it needn't be nearer the real one than the gap without."], "structure": {"cell": {"a": 7.419, "b": 5.066, "c": 5.32}, "sites": [["Li", "4b", 0.2466, 0.1839, 0], ["Pb", "2a", 0, 0.2614, 0.4686], ["Ge", "2a", 0, 0.7156, 0.0113], ["O", "2a", 0, 0.3654, 0.0329], ["O", "2a", 0, 0.8107, 0.3332], ["O", "4b", 0.1904, 0.8365, 0.8539]], "relaxed_in": "r²SCAN", "starting_structure": "a calculated one from the Alexandria database"}, "values": {"refractive_index_at_long_wavelengths": 2.01, "electronic_permittivity": 4.02, "refractive_index_at_589_nm": 2.07, "refractive_index_at_589_nm_by_polarisation": {"along a": 2.09, "along b": 2.07, "along c": 2.06}, "birefringence_at_long_wavelengths": 0.023, "birefringence_at_589_nm": 0.026, "abbe_number": 20, "onset_of_direct_absorption_at_1_per_μm_eV": 4.09, "onset_above_band_gap_eV": 0.03, "onset_of_direct_absorption_at_10_per_μm_eV": 4.22, "direct_absorption_at_589_nm_per_μm": 0, "efficiency_of_an_ideal_solar_cell_0.5_μm_thick_by_direct_absorption_percent": 0.0}, "ground_state": {"method": "r²SCAN", "program": "dft", "energy_above_hull_meV_per_atom": 25, "magnetic_order": "none"}, "notes_on_the_results": {"notes": ["Every transition is moved up by 0.70 eV, which without the coupling would make the least direct gap 4.41 eV, as in HSE06. The coupling narrows r²SCAN's least direct gap by 0.31 eV, to 3.40 eV, which the shift makes 4.09 eV. It narrows r²SCAN's band gap by 0.34 eV, and the same change turns the 4.41 eV in HSE06 into 4.06 eV.", "The polarisations' onsets lie close together: their spread, from where one reaches 1 per μm to where all do, is 0.04 eV.", "Up to 11 eV, the mean ε₂, smoothed by 0.1 eV, has peaks of 3.6 at 4.8 eV and 5.4 at 6.3 eV.", "Without the coupling, by the same functional and shift, absorption would reach 1 per μm at 4.41 eV, which is at its band gap of 4.41 eV; the spread between polarisations would be 0.28 eV; the index at 589 nm would be 2.04; the Abbe number would be 23.3; a film's efficiency would be 0.0%."]}, "run_times": {"this_property": ["r²SCAN single point (16 atoms, 54 k-points): 7 s on 4 vCPUs (AMD EPYC).", "HSE06 single point with band energies (16 atoms, 36 k-points, bands at 7 k-points): 17 s on 16 vCPUs (Intel Xeon).", "r²SCAN+SOC single point with band energies (16 atoms, 54 k-points, with a search for the band edges over many further k-points): 25 s on 16 vCPUs (Intel Xeon).", "r²SCAN+SOC single point with independent-particle optics (16 atoms, 64 k-points, 4,096-point k-mesh for the optics, 206 bands): 14 min on 16 vCPUs (Intel Xeon).", "r²SCAN single point with independent-particle optics (16 atoms, 64 k-points, 4,096-point k-mesh for the optics, 103 bands): 93 s on 16 vCPUs (Intel Xeon).", "r²SCAN single point with independent-particle optics (16 atoms, 90 k-points, 45-point k-mesh for the optics, 103 bands, k·p interpolation between the k-points): 36 s on 4 vCPUs (Intel Xeon).", "Together these used 4.5 vCPU-hours."]}}